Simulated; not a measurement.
{"formula": "Ta2NbRh3", "space_group": "P4/mmm", "property": "plasma frequency and Fermi velocity", "method": {"name": "r²SCAN", "program": "The DFT code and BoltzTraP2 26.3.1", "known_error": "In our tests on 28 metals, its plasma frequencies missed the measured ones by 13% in the median and were mostly too high, most of all in the magnets Fe and FeSn, at 1.7 and 2.6 times the measured."}, "notes": ["BoltzTraP2 interpolated the bands from 1309 irreducible k-points. The sums over the Fermi surface are at 300 K, without spin–orbit coupling. The plasma frequency is Drude's, unscreened. All electrons are taken to have one mean free path λ, which isn't calculated. Correlations that make electrons heavier are left out."], "structure": {"cell": {"a": 2.855, "c": 11.495}, "sites": [["Ta", "2g", 0, 0, 0.3333], ["Nb", "1a", 0, 0, 0], ["Rh", "1d", 0.5, 0.5, 0.5], ["Rh", "2h", 0.5, 0.5, 0.1691]], "relaxed_in": "r²SCAN", "starting_structure": "a calculated one from the Alexandria database"}, "values": {"plasma_frequency_eV": 7.08, "rms_fermi_velocity_1e5_m_per_s": 6.48, "resistivity_times_mean_free_path_1e-16_ohm_m2": 6.63, "lowest_plasma_frequency_eV": 6.81, "highest_plasma_frequency_eV": 7.21, "resistivity_times_mean_free_path_along_best_axis_1e-16_ohm_m2": 6.23, "resistivity_times_mean_free_path_along_worst_axis_1e-16_ohm_m2": 7.61}, "ground_state": {"method": "r²SCAN", "program": "dft", "energy_above_hull_meV_per_atom": 28, "magnetic_order": "none"}, "notes_on_the_results": {"notes": ["The plasma frequency is 7.21 eV in the ab plane and 6.81 along c, with a root mean square of 7.08. On their own k-mesh, these sums have 0.71 states per eV and atom at the Fermi level.", "The resistivity times λ is 6.23 × 10⁻¹⁶ Ω m² in the ab plane and 7.61 along c, with a harmonic mean of 6.63."]}, "run_times": {"this_property": ["r²SCAN single point with band energies, 5 runs (6 atoms, 484 k-points): from 11 s (bands at 90 k-points) to 55 s (bands at 320 k-points) on 4 vCPUs, summing to 2.2 min.", "r²SCAN single point with band energies, 2 runs (6 atoms, 484 k-points): 6 s (bands at 540 k-points) and 9 s (bands at 1,309 k-points) on 16 vCPUs.", "BoltzTraP2, band interpolation and Boltzmann transport, 4 runs (6 atoms, 9 bands): from 13 s (540 irreducible k-points) to 25 s (1,309 irreducible k-points) on 4 vCPUs (AMD EPYC), summing to 68 s.", "Together these used 17 vCPU-minutes."]}}